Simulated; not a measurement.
{"formula": "Cs2UOBr5", "space_group": "I4mm", "property": "band gap", "method": {"name": "HSE06, without phonons or spin–orbit coupling", "program": "dft", "known_error": "We have no test on such magnets, and in our tests on four magnetic dioxides of actinides HSE06 missed the measured gap by 0.3 eV on average."}, "notes": ["Whether the gap is direct is judged in the zone of the magnetic cell, which is twice as large as the crystal's primitive cell and folds its bands.", "Spin–orbit coupling, which is left out, splits a partly filled f shell, and may change this gap markedly.", "The remaining notes are on the crystal's structure and ground state.", "The ground state's moments on uranium are the spins alone, without the orbital moments that spin–orbit coupling brings. The real moments on uranium, and their order, may be quite different, or they may vanish.", "r²SCAN+U can choose the wrong magnetic order, or give one to a crystal that really has none."], "caution": "The crystal's structure or ground state is in some doubt; see the notes after the results.", "values": {"band_gap_eV": 3.66, "gap_type": "direct", "least_direct_gap_eV": 3.66, "band_gap_with_spin_orbit_eV": null, "sizes_of_the_largest_moments_within_atomic_spheres_μB": {"U": 0.78}}, "structure": {"cell": {"a": 7.978, "c": 10.63}, "sites": [["Cs", "4b", 0, 0.5, 0], ["U", "2a", 0, 0, 0.24], ["O", "2a", 0, 0, 0.0704], ["Br", "2a", 0, 0, 0.498], ["Br", "8c", 0.249, 0.249, 0.2497]], "relaxed_in": "r²SCAN+U (U = 1 eV on uranium)", "starting_structure": "a calculated one from the Alexandria database"}, "ground_state": {"method": "r²SCAN+U", "program": "dft", "energy_above_hull_meV_per_atom": 27, "band_gap_eV": 2.22, "band_gap_with_spin_orbit_eV": 1.84, "magnetic_order": "antiferromagnetic", "kind_of_order_is_decided_in_this_method": false}, "notes_on_the_results": {"notes": ["HSE06 with spin–orbit coupling isn't set up here for magnets. The change that the coupling makes in r²SCAN+U would leave a gap of 3.29 eV, but what it does to this partly filled shell there needn't hold in HSE06.", "The remaining notes are on the crystal's structure and ground state.", "The magnetic order is undecided, since the lowest states are too close to rank with confidence. The spins lie 7.8 Å or more apart and hardly couple, so they would be paramagnetic at all but the lowest temperatures.", "The gap depends on the order: in r²SCAN+U and on the same k-points, another state, with a net moment of 1.0 μB per formula unit, has a gap that is 0.06 eV narrower."]}, "run_times": {"this_property": ["HSE06 single point with band energies, 2 runs (18 atoms, 16 k-points, bands at 4 k-points, spin-polarised): 4.9 to 5.4 min each on 32 vCPUs (Intel Xeon).", "PBEsol+U single point, 2 runs (18 atoms, 4 k-points, spin-polarised): 10 to 19 s each on 4 vCPUs.", "PBEsol+U search for the lowest filling of the orbitals (18 atoms, 4 k-points, spin-polarised, light settings): 42 s on 4 vCPUs (Intel Xeon).", "Together these used 5.6 vCPU-hours."]}}